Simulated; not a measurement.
{"formula": "Cs4BrCl3", "space_group": "Pm-3m", "property": "relaxed structure and formation energy", "method": {"name": "r²SCAN+rVV10", "program": "dft"}, "notes": ["A learned potential took the relaxation's first steps, and DFT finished it. No distortion of lower symmetry was looked for, except any that an order of spins or orbitals brings, so the crystal may be unstable against one.", "The hull is built from a list of measured and predicted phases of these elements, in the same method. Most of those were relaxed by a learned potential and then loosely by DFT, which in a few left the potential's cell as it was.", "A label such as Cs1 counts that element's sites, in the structure's order.", "The formation energy is relative to bcc Cs, solid Br₂ and Cl₂ molecules.", "The gap of a halide in r²SCAN+rVV10 is typically 25 to 35% too narrow, by our tests."], "values": {"formation_energy_eV_per_atom": -2.224, "energy_above_hull_meV_per_atom": 47, "cohesive_energy_eV_per_atom": 3.29, "band_gap_eV": 5.13, "gap_is_direct": true, "least_direct_gap_eV": 5.13, "density_g_per_cm3": 3.46, "volume_Å3_per_atom": 43.02, "magnetic_order": "none", "dimensions_of_bonding": 3, "is_polar": false, "nearest_neighbours_Å": {"Cs–Br": 3.5, "Cs–Cl": 3.5}, "neighbours": {"Cs1": "6 Cl at 3.50 Å [CsCl₆ octahedron]", "Cs2": "2 Br at 3.50 Å and 4 Cl at 3.50 Å [CsBr₂Cl₄ octahedron]", "Br": "6 Cs at 3.50 Å", "Cl": "6 Cs at 3.50 Å"}, "lowest_mixture_of_other_formulas": [{"formula": "CsCl", "space_group": "Pm-3m", "share_of_atoms": 0.75, "formation_energy_eV_per_atom": -2.341, "structure_is_from": "the Materials Project"}, {"formula": "CsBr", "space_group": "Pm-3m", "share_of_atoms": 0.25, "formation_energy_eV_per_atom": -2.06, "structure_is_from": "the Materials Project"}], "energy_above_that_mixture_meV_per_atom": 47}, "structure": {"cell": {"a": 7.008}, "sites": [["Cs", "1a", 0, 0, 0], ["Cs", "3c", 0, 0.5, 0.5], ["Br", "1b", 0.5, 0.5, 0.5], ["Cl", "3d", 0.5, 0, 0]], "relaxed_in": "r²SCAN+rVV10", "before_relaxation": {"source": "a calculated one from the Open Quantum Materials Database", "space_group": "Pm", "cell": {"a": 7.105, "b": 7.103, "c": 7.106, "beta": 90}, "sites": [["Cs", "1a", 0, 0, 0], ["Cs", "1a", 0.5003, 0, 0.4902], ["Cs", "1b", 0.0128, 0.5, 0.4996], ["Cs", "1b", 0.5133, 0.5, 0.9905], ["Br", "1a", 0.4992, 0, 0.9896], ["Cl", "1a", 0.9995, 0, 0.5004], ["Cl", "1b", 0.0137, 0.5, 0.0003], ["Cl", "1b", 0.5136, 0.5, 0.4898]]}}, "notes_on_the_results": {"notes": ["The crystal's relaxation began in space group Pm with 8 atoms in the primitive cell, and ended within 0.03 Å of the higher symmetry of space group Pm-3m.", "Another structure of this formula, one from Alexandria in space group Cmmm, lies 4 meV per atom below the crystal, which counts as a tie, and has nearly the same volume.", "No moments survive from a start with parallel spins.", "The band gap is direct, at Γ."], "on_the_method": {"known_error": "On compounds with a large volume per atom in our tests, it missed measured formation enthalpies by 0.06 eV per atom and volumes by 1.7% on average. Its competing phases and elements may have used any of our builds. Put on one zero, their energies agreed within 0.13 meV per atom in nine of ten, but about one magnetic run in fifty ended in another state."}}, "run_times": {"relaxation_and_ground_state": ["The learned potential PET-MAD, first guess at the structure, which DFT may not use (8 atoms): 17 s on 4 vCPUs (Intel Xeon).", "r²SCAN+rVV10 single point (8 atoms, 36 k-points, spin-polarised): 16 s on 4 vCPUs (Intel Xeon).", "r²SCAN+rVV10 relaxation, 2 runs (8 atoms): 6 s (36 k-points, 6 steps) and 15 s (108 k-points, 2 steps) on 16 vCPUs (AMD EPYC).", "r²SCAN+rVV10 single point with band energies (8 atoms, 36 k-points, bands at 84 k-points): 9 s on 16 vCPUs (Intel Xeon).", "r²SCAN+rVV10 single point with band energies (8 atoms, 36 k-points, bands at 20 k-points): 12 s on 4 vCPUs (AMD EPYC).", "Together these used 11 vCPU-minutes."]}}